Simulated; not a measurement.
{"formula": "MgTiRhGa", "space_group": "F-43m", "property": "piezoelectric response", "method": {"name": "r²SCAN, from the Berry phases and stresses of strained cells, the Born charges and the vibrations at Γ, at 0 K", "program": "dft", "known_error": "In our tests of r²SCAN on three crystals like wurtzite, d₃₃ was 2 to 20% from the measured one, and a soft crystal's coefficients, or those whose electrons' and atoms' parts largely cancel, can be much further off."}, "notes": ["The coefficients are the independent ones of one domain, in Voigt's notation, with x along a and y in the plane of a and b. e is for a held strain, and d for a free crystal. Both change sign in the inverted crystal.", "The remaining notes are on the crystal's structure and ground state.", "In an intermetallic compound, boride, carbide or silicide of a transition metal, the gap in r²SCAN can be too wide as well as too narrow."], "values": {"largest_longitudinal_e_C_per_m2": 0.74, "largest_longitudinal_d_pC_per_N": 3.7, "largest_shear_d_pC_per_N": 6.3, "size_of_hydrostatic_d_pC_per_N": 0.0, "largest_longitudinal_g_mV_m_per_N": 10.7, "largest_thickness_coupling_k2_percent": 0.6, "largest_shear_thickness_coupling_k2_percent": 1.2, "largest_clamped_film_e31f_C_per_m2": 0.64, "largest_harvesting_figure_GPa": 1.2, "e_C_per_m2": {"e14": -0.64}, "d_pC_per_N": {"d14": -6.3}, "elastic_constants_GPa": {"C11": 171, "C12": 129, "C44": 102}}, "structure": {"cell": {"a": 6.202}, "sites": [["Mg", "4a", 0, 0, 0], ["Ti", "4c", 0.25, 0.25, 0.25], ["Rh", "4b", 0.5, 0.5, 0.5], ["Ga", "4d", 0.75, 0.75, 0.75]], "relaxed_in": "r²SCAN", "starting_structure": "a calculated one from the Open Quantum Materials Database"}, "ground_state": {"method": "r²SCAN", "program": "dft", "energy_above_hull_meV_per_atom": 65, "magnetic_order": "none"}, "notes_on_the_results": {"notes": ["The longitudinal e is largest in size along [111], at −0.74 C/m². Of that, 0.00 comes from the electrons with the atoms held, and −0.74 from the atoms' shifts, to which the vibration at 209 cm⁻¹ (54% Ti, 27% Ga and 13% Mg, by kinetic energy) gives −0.70.", "A plate's most nearly longitudinal thickness vibration has a coupling k² of up to 0.6%, with the plate's normal along [111]. Along it, the static permittivity with the cell held is 38.1, and the stiffness against stretching is 278 GPa. A shear thickness vibration's k² is up to 1.2%, with the normal along [110]. Its motion is along (x, y, z) = (0.00, 0.00, 1.00), with an e of 0.64 C/m² in size and a stiffness at zero field of 102 GPa. The static permittivity along that normal is 38.1.", "In a film that its substrate holds in the plane, the transverse coefficient e₃₁,f, which is the charge on its faces for a stretch in the plane, is up to 0.64 C/m² in size, with the film's normal along [001]. With that normal, e₃₁,f is −0.64 C/m² for a stretch along (x, y, z) = (0.71, 0.71, 0.00), against +0.64 for one across that. Of the −0.64, 0.00 comes from the electrons with the atoms held, and −0.64 from the atoms' shifts, to which the vibration at 209 cm⁻¹ (54% Ti, 27% Ga and 13% Mg, by kinetic energy) gives −0.60. The harvesting figure e₃₁,f²/ε is up to 1.2 GPa, with the normal along [001], where the film's relative permittivity is 38.1.", "In size, the largest longitudinal d is 3.7 pC/N, along [111]. The largest voltage coefficient g of a plate with electrodes on its faces, which is d over the free crystal's permittivity, both along its normal, is 10.7 mV m/N, along [111]. The largest shear coefficient of any cut is 6.3 pC/N in size, with the field along [001], and the shear in the plane normal to the field. The crystal isn't polar, so an equal pressure on all sides gives no polarisation."]}, "run_times": {"this_property": ["r²SCAN DFPT Γ-point phonons, permittivity and Born charges with their ground state (4 atoms, 7×7×7 k-mesh, further k-points of its own for the field's response): 22 s on 4 vCPUs (Intel Xeon).", "r²SCAN single point with Berry-phase polarisation, 3 runs (4 atoms, 8×8×8 k-mesh): 6 to 15 s each on 4 vCPUs (Intel Xeon), summing to 31 s.", "Together these used 3.5 vCPU-minutes."]}}